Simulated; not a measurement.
{"formula": "CaYbGe2N4", "space_group": "I-4", "property": "refractive index and optical absorption", "method": {"name": "r²SCAN by independent particles, moved to HSE06's gap, without excitons, local fields, phonons or spin–orbit coupling", "program": "dft", "known_error": "We have no test on compounds of ytterbium, and in our tests on 54 other crystals with direct gaps over 1.2 eV, it missed the refractive index measured below the gap by 3% on average."}, "notes": ["The onsets share the error of HSE06's gap. In our tests on two compounds of divalent ytterbium, HSE06's gap without spin–orbit coupling was 0.3 and 0.85 eV narrower than the measured one.", "HSE06 puts ytterbium's filled 4f levels too high, so a gap that starts from them is too narrow, and far too narrow with the coupling.", "The remaining notes are on the crystal's structure and ground state.", "r²SCAN binds trivalent Yb too weakly, by about 0.6 eV for each Yb atom beyond its usual error, and divalent YbCl₂ by 0.4, in our tests against measurement.", "r²SCAN puts ytterbium's filled 4f states too high, so the real gap may be much wider than r²SCAN's.", "With spin–orbit coupling a gap in r²SCAN is usually too narrow, so it needn't be nearer the real one than the gap without."], "caution": "Some of these results are doubtful; see the notes after them.", "structure": {"cell": {"a": 5.414, "c": 7.187}, "sites": [["Ca", "2a", 0, 0, 0], ["Yb", "2c", 0, 0.5, 0.25], ["Ge", "2b", 0, 0, 0.5], ["Ge", "2d", 0, 0.5, 0.75], ["N", "8g", 0.1713, 0.2499, 0.6248]], "relaxed_in": "r²SCAN", "starting_structure": "a calculated one from the Open Quantum Materials Database"}, "values": {"refractive_index_at_long_wavelengths": 2.31, "electronic_permittivity": 5.35, "refractive_index_at_589_nm": 2.48, "refractive_index_at_589_nm_by_polarisation": {"across c": 2.51, "along c": 2.42}, "birefringence_at_long_wavelengths": 0.083, "birefringence_at_589_nm": 0.093, "abbe_number": null, "onset_of_direct_absorption_at_1_per_μm_eV": 2.27, "onset_above_band_gap_eV": 0.23, "onset_of_direct_absorption_at_10_per_μm_eV": 3.19, "direct_absorption_at_589_nm_per_μm": 0.64, "efficiency_of_an_ideal_solar_cell_0.5_μm_thick_by_direct_absorption_percent": 16.9}, "ground_state": {"method": "r²SCAN", "program": "dft", "energy_above_hull_meV_per_atom": 54, "magnetic_order": "none"}, "notes_on_the_results": {"notes": ["The shift to HSE06's gap, of 1.78 eV, is probably set by d or f levels. It would then be false for the other transitions, and this spectrum far from the real one.", "Every transition is moved up by 1.78 eV, which makes the least direct gap 2.07 eV, as in HSE06. That is also its band gap, to within 0.02 eV.", "The transition across r²SCAN's least direct gap, at Γ, is weak: its Kane energy 2|p|²/m is 0.03 eV, as a mean over polarisations (0.04 across c and 0.00 along c). That is summed over the 2 transitions within about 0.03 eV of the lowest. The first transition at that point whose mean Kane energy is 1 eV or more lies 3.02 eV higher.", "Some polarisation reaches 1 per μm at 2.11 eV, and at 2.28 eV all of them do, a spread of 0.17 eV. By axis, it is first reached at 2.11 eV across c and 2.28 eV along c.", "Up to 9 eV, the mean ε₂, smoothed by 0.1 eV, has 5 peaks, of which the lowest in energy and the most prominent are 0.59 at 2.5 eV, 4.0 at 3.4 eV, 8.4 at 7.3 eV and 8.7 at 8.5 eV.", "Light of 589 nm lies above the direct gap, so the index there is the real part of a complex one, which we haven't tested and which can change fast with the wavelength. The mean index rises by 0.0669 from 656 to 486 nm, for an Abbe number of 22.2, which doesn't count, since the crystal absorbs at or near those wavelengths.", "Sunlight (AM1.5G) offers 13.6 mA/cm² above the band gap of 2.05 eV, of which a film 500 nm thick on a mirror, with no reflection at its front, absorbs 10.6. With only the radiative loss of a perfect absorber with that gap, a film's efficiency would be 16.9%. That is as uncertain as the absorption near the edge.", "The shift exceeds the gap that it corrects, so the strength of the absorption near the edge is uncertain. r²SCAN misplaces the f levels of Yb, so the transitions from or to them are unreliable.", "Spin–orbit coupling, which is left out, narrows the least direct gap by 0.61 eV, and may move the onsets by as much. The absorption at 589 nm could then be much stronger. A solar cell's efficiency could be far from this one.", "The remaining notes are on the crystal's structure and ground state.", "Spin–orbit coupling takes the ground state's density of states at the Fermi level from 0.00 to 0.93 per eV per atom."]}, "run_times": {"this_property": ["HSE06 single point with band energies (8 atoms, 5×5×5 k-mesh, bands at 6 k-points): 52 s on 16 vCPUs (Intel Xeon).", "r²SCAN single point with independent-particle optics (8 atoms, 7×7×7 k-mesh, 75 bands, k·p interpolation between the k-points): 64 s on 4 vCPUs (Intel Xeon).", "r²SCAN single point with independent-particle optics (8 atoms, 7×7×7 k-mesh, 1 k-point for the optics, 20 empty bands): 35 s on 4 vCPUs (Intel Xeon).", "Together these used 20 vCPU-minutes."]}}